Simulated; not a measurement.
{"material": "amorphous SiO₂/largely crystalline HfO₂ with an oxide layer of Mg, at 3.6×10¹⁴ cations/cm²", "family": "thinner and thicker dipole layers between amorphous silica and largely crystalline hafnia", "design": {"dopant": "Mg", "codopant": null, "share": 50, "cations": 4}, "added_cations_1e14_per_cm2": {"Mg": 3.63}, "method": "Learned potentials made this structure. NEP89 quenched the two films, and PET-MAD relaxed them, and then, with every mass set to 25 u, melted the middle of the stack at 5000 K, held it at 3200 K for 4.5 ps, cooled it to 1400 K in 9 ps and then to 100 K, and relaxed it. r²SCAN at 500 eV (PAW, Γ point, dipole correction) then relaxed it for up to 12 steps, towards 0.12 eV/Å. Atoms tagged 0 stayed where the potentials put them, and those tagged 2 moved as one body. The undoped stacks' and crystalline oxides' values were calculated beforehand in the DFT code, with the same PAW files. A threshold shift is the vacuum step of a blank, which is the same stack with a layer of HfO₂, less this stack's. The blank's layer has as many cations as this one. What HSE06 adds to the blank is taken from a blank with eight. No cell was tested for whether bonds still join the silica to the hafnia.", "check_against_measurements": "At this dose the method failed its check. With La, Al and Y, mean shifts from the blank were 0.165 V off, where predicting no shift gives 0.166, though the three came out in the measured order. From the stack with no layer, which wasn't the check's zero, they were 0.05 V off. The measured values were interpolated or scaled from other doses, and the other elements and quantities are unchecked at this one. Measured with Mg alone, in other stacks: −0.2 V (Ritzenthaler et al., ICICDT 2015) and −0.5 V (Sato et al., VLSI Symposium 2008), both at unknown doses.", "limits": "There is no silicon channel, gate metal or fixed charge, and the layer was put at the interface by hand. The potentials have no explicit long-range electrostatics. PET-MAD's energies favour large dipoles more than r²SCAN's do, so it probably exaggerates differences between layers. The slab's free faces can set its gap. The melt's height is fixed by an assumed volume for each oxide, which the added thickness mostly repeats.", "note": "This is one small glass. Its step scatters from glass to glass by 0.6 to 1.2 V, depending on the layer, so only the mean of many is a prediction. A state's shares are as the DFT code divides it among the atoms, and another division would give other shares.", "zero_of_the_shifts": "The blank only adds HfO₂ to HfO₂, which should shift nothing, yet its vacuum step lies 0.21 ± 0.05 V from that of the stack with no layer, for an unknown cause. So the zero of these shifts is unsure by about that much, and those from the blank were mostly more negative than the measured ones.", "threshold_shift_of_all_cells_V": {"mean": -0.235, "standard_error": 0.078, "cells": 127, "mean_from_the_stack_with_no_layer": -0.021}, "r2SCAN": {"vacuum_step_hafnia_less_silica_eV": -0.741, "slab_gap_eV": 4.343, "highest_filled_state_shares": {"Si": 0.0, "O": 0.95, "Hf": 0.04, "Mg": 0.0}, "lowest_empty_state_shares": {"Si": 0.22, "O": 0.57, "Hf": 0.06, "Mg": 0.15}, "threshold_shift_V": -1.474, "largest_force_left_eV_per_angstrom": 0.107, "dopants": {"Mg": {"effective_coordination_number": 3.98, "oxygen_bond_angstrom": 2.006, "share_of_its_oxygens_on_Si": 0.53, "share_of_its_oxygens_on_Hf": 0.73}}, "Si_O_Si_bridges": 41, "oxygens_on_one_Si": 13, "O_O_bonds": 0}, "structure_from_the_learned_potentials": {"cell_angstrom": [10.5, 10.5, 27.0], "elements": "Si O Si Si Si O O Si O O Si O O O O O Si O Si O O O O Si O Si Si O O O O Si O O O Si Si Si O O O Si Si Si Si O Si O O O O O O Si O O Si O O O O O O O O O Si O O Si O O Hf Hf O O O O Hf O Hf O O O O O O O Hf O O O O Hf Hf O O O Hf Hf O O Hf Hf O O O Hf O O O O O O O Hf Hf O Hf O O O O O O O O Hf O Hf O Hf Hf O O Hf O Hf O Hf O Hf Hf O O Mg Mg O Mg O O Mg", "tags": "00010100000110000111010101100011010000111011011010101100001101001110101121222121112211121121222212212221221122112221221111221112121121122122111111111111", "positions_angstrom": [[4.517, 4.554, 6.003], [3.075, 4.313, 6.697], [4.161, 9.939, 6.02], [1.783, 6.798, 14.521], [8.043, 7.101, 6.086], [4.342, 0.442, 10.038], [4.951, 3.144, 5.347], [3.866, 0.668, 8.501], [1.1, 3.578, 8.363], [8.564, 9.489, 8.452], [5.426, 1.963, 6.364], [9.566, 0.691, 10.411], [3.101, 6.024, 14.094], [9.339, 2.092, 8.092], [1.422, 2.11, 6.256], [8.844, 5.83, 5.49], [1.598, 0.598, 6.837], [6.882, 10.069, 14.79], [5.55, 10.12, 10.807], [6.932, 0.225, 10.182], [9.036, 8.365, 6.148], [3.421, 3.0, 14.291], [6.899, 2.22, 6.929], [0.107, 8.734, 13.269], [2.257, 0.732, 8.315], [5.691, 6.955, 10.863], [8.425, 10.125, 9.946], [7.51, 6.721, 7.584], [4.508, 1.939, 7.718], [8.569, 0.456, 6.195], [8.947, 4.828, 16.315], [8.615, 7.389, 11.536], [5.689, 4.797, 7.11], [3.662, 3.163, 11.606], [2.621, 10.382, 5.801], [6.006, 6.187, 7.882], [9.541, 4.578, 6.205], [8.461, 1.982, 6.71], [5.462, 8.53, 10.498], [5.763, 6.12, 9.462], [8.513, 8.783, 10.811], [9.264, 9.726, 6.985], [4.262, 3.424, 13.012], [0.013, 4.626, 13.618], [1.624, 3.633, 6.81], [9.083, 1.119, 12.986], [10.218, 0.767, 11.948], [5.227, 0.574, 5.549], [7.14, 6.751, 11.634], [0.638, 4.596, 5.946], [4.606, 6.351, 11.851], [5.017, 7.252, 7.162], [1.033, 1.728, 12.199], [5.588, 9.587, 13.896], [9.304, 4.631, 7.839], [4.519, 5.859, 5.012], [5.155, 7.275, 5.535], [0.322, 10.137, 7.029], [0.339, 9.753, 12.063], [5.78, 7.984, 13.729], [6.736, 7.377, 5.151], [0.412, 5.924, 14.464], [4.384, 8.617, 5.114], [4.37, 9.854, 7.66], [9.077, 4.666, 12.801], [9.858, 3.63, 10.308], [9.831, 4.863, 11.364], [8.979, 3.137, 5.688], [5.416, 8.053, 16.429], [10.008, 3.449, 8.724], [5.484, 10.341, 12.426], [0.838, 4.683, 12.095], [3.67, 2.852, 20.467], [1.899, 6.302, 17.882], [8.913, 1.441, 19.982], [3.672, 1.479, 21.942], [1.923, 3.97, 20.165], [0.142, 2.544, 18.296], [0.171, 2.855, 20.463], [7.252, 2.547, 18.378], [5.463, 1.476, 17.907], [1.891, 4.836, 16.397], [5.418, 1.441, 19.981], [3.668, 6.739, 21.913], [1.887, 2.283, 16.265], [0.315, 7.796, 18.245], [7.163, 7.799, 18.33], [1.925, 9.226, 20.153], [5.372, 6.451, 17.764], [3.617, 2.601, 18.273], [7.17, 4.3, 21.986], [6.996, 5.304, 17.859], [3.667, 4.297, 21.988], [0.173, 8.11, 20.434], [5.418, 5.448, 21.551], [8.919, 3.967, 20.171], [3.898, 0.12, 17.709], [3.676, 9.536, 21.972], [8.923, 0.185, 21.559], [0.07, 9.084, 16.678], [5.418, 3.967, 20.176], [0.172, 4.3, 21.98], [7.173, 8.106, 20.438], [3.7, 3.837, 16.505], [0.17, 6.739, 21.905], [5.416, 6.694, 19.959], [0.137, 5.26, 18.13], [8.821, 6.253, 17.804], [5.428, 9.224, 20.156], [1.922, 6.699, 19.955], [8.926, 2.246, 16.215], [5.499, 2.756, 16.39], [7.168, 1.482, 21.943], [0.174, 9.537, 21.972], [0.172, 1.481, 21.933], [8.87, 1.183, 17.903], [3.674, 8.107, 20.435], [7.168, 6.74, 21.914], [5.038, 6.169, 13.84], [3.517, 7.825, 18.21], [9.503, 6.267, 10.688], [8.879, 7.696, 16.388], [8.914, 6.696, 19.956], [7.177, 9.536, 21.977], [8.894, 10.203, 16.503], [3.727, 5.248, 18.064], [1.919, 7.51, 16.023], [1.922, 5.448, 21.544], [6.89, 0.055, 17.811], [7.168, 2.853, 20.469], [0.156, 0.047, 18.154], [7.254, 8.955, 16.622], [8.92, 5.447, 21.546], [9.405, 7.664, 12.916], [5.014, 5.416, 15.861], [5.425, 0.185, 21.56], [1.926, 1.443, 19.98], [0.106, 3.746, 16.635], [8.923, 9.224, 20.154], [1.926, 0.185, 21.558], [4.232, 9.858, 14.753], [1.93, 1.097, 17.848], [3.575, 9.076, 16.491], [5.568, 4.245, 13.312], [1.529, 7.968, 13.446], [7.321, 3.702, 16.669], [8.664, 0.608, 14.733], [0.31, 3.352, 14.492], [1.698, 2.0, 14.251], [1.827, 10.088, 16.391], [10.269, 9.515, 14.623], [1.825, 3.14, 11.217]]}, "structure_after_r2SCAN": {"cell_angstrom": [10.5, 10.5, 27.0], "elements": "Si O Si Si Si O O Si O O Si O O O O O Si O Si O O O O Si O Si Si O O O O Si O O O Si Si Si O O O Si Si Si Si O Si O O O O O O Si O O Si O O O O O O O O O Si O O Si O O Hf Hf O O O O Hf O Hf O O O O O O O Hf O O O O Hf Hf O O O Hf Hf O O Hf Hf O O O Hf O O O O O O O Hf Hf O Hf O O O O O O O O Hf O Hf O Hf Hf O O Hf O Hf O Hf O Hf Hf O O Mg Mg O Mg O O Mg", "tags": "00010100000110000111010101100011010000111011011010101100001101001110101121222121112211121121222212212221221122112221221111221112121121122122111111111111", "positions_angstrom": [[4.517, 4.554, 6.003], [3.075, 4.313, 6.697], [4.161, 9.939, 6.02], [1.632, 6.605, 14.512], [8.043, 7.101, 6.086], [4.304, 0.389, 10.039], [4.951, 3.144, 5.347], [3.866, 0.668, 8.501], [1.1, 3.578, 8.363], [8.564, 9.489, 8.452], [5.426, 1.963, 6.364], [9.48, 0.605, 10.445], [2.948, 5.839, 14.056], [9.339, 2.092, 8.092], [1.422, 2.11, 6.256], [8.844, 5.83, 5.49], [1.598, 0.598, 6.837], [6.708, 9.862, 14.813], [5.455, 10.006, 10.833], [6.854, 0.086, 10.219], [9.036, 8.365, 6.148], [3.256, 2.792, 14.286], [6.899, 2.22, 6.929], [-0.004, 8.601, 13.292], [2.257, 0.732, 8.315], [5.604, 6.847, 10.882], [8.359, 10.033, 9.966], [7.51, 6.721, 7.584], [4.508, 1.939, 7.718], [8.569, 0.456, 6.195], [8.761, 4.555, 16.308], [8.538, 7.282, 11.526], [5.689, 4.797, 7.11], [3.546, 2.986, 11.612], [2.621, 10.382, 5.801], [6.006, 6.187, 7.882], [9.541, 4.578, 6.205], [8.461, 1.982, 6.71], [5.333, 8.419, 10.522], [5.721, 6.069, 9.447], [8.475, 8.658, 10.768], [9.264, 9.726, 6.985], [4.128, 3.224, 13.03], [-0.142, 4.454, 13.654], [1.624, 3.633, 6.81], [8.948, 0.93, 13.026], [10.096, 0.634, 11.99], [5.227, 0.574, 5.549], [7.069, 6.652, 11.61], [0.638, 4.596, 5.946], [4.54, 6.175, 11.85], [5.017, 7.252, 7.162], [0.891, 1.61, 12.24], [5.43, 9.384, 13.904], [9.304, 4.631, 7.839], [4.519, 5.859, 5.012], [5.155, 7.275, 5.535], [0.322, 10.137, 7.029], [0.245, 9.634, 12.101], [5.665, 7.788, 13.71], [6.736, 7.377, 5.151], [0.248, 5.755, 14.493], [4.384, 8.617, 5.114], [4.37, 9.854, 7.66], [8.956, 4.526, 12.781], [9.853, 3.559, 10.308], [9.771, 4.767, 11.391], [8.979, 3.137, 5.688], [5.232, 7.756, 16.398], [10.008, 3.449, 8.724], [5.356, 10.19, 12.454], [0.746, 4.556, 12.162], [3.47, 2.525, 20.47], [1.717, 6.007, 17.884], [8.714, 1.114, 19.985], [3.473, 1.152, 21.944], [1.723, 3.642, 20.168], [-0.047, 2.242, 18.3], [-0.028, 2.528, 20.466], [7.06, 2.251, 18.376], [5.27, 1.187, 17.915], [1.71, 4.565, 16.394], [5.219, 1.114, 19.984], [3.468, 6.412, 21.915], [1.686, 2.001, 16.254], [0.113, 7.485, 18.238], [6.974, 7.512, 18.317], [1.726, 8.899, 20.156], [5.184, 6.162, 17.76], [3.41, 2.298, 18.272], [6.971, 3.973, 21.989], [6.81, 5.02, 17.853], [3.468, 3.97, 21.99], [-0.026, 7.782, 20.436], [5.219, 5.12, 21.554], [8.719, 3.64, 20.174], [3.727, -0.175, 17.714], [3.477, 9.208, 21.974], [8.724, -0.142, 21.562], [-0.112, 8.813, 16.702], [5.219, 3.64, 20.178], [-0.027, 3.973, 21.983], [6.974, 7.779, 20.44], [3.515, 3.559, 16.52], [-0.03, 6.412, 21.908], [5.216, 6.367, 19.962], [-0.052, 4.959, 18.13], [8.638, 5.977, 17.796], [5.228, 8.897, 20.159], [1.723, 6.372, 19.958], [8.758, 1.962, 16.222], [5.298, 2.477, 16.397], [6.968, 1.154, 21.946], [-0.025, 9.21, 21.974], [-0.027, 1.154, 21.935], [8.674, 0.889, 17.909], [3.475, 7.78, 20.438], [6.968, 6.413, 21.917], [4.888, 5.983, 13.869], [3.338, 7.526, 18.207], [9.452, 6.163, 10.703], [8.691, 7.414, 16.369], [8.715, 6.369, 19.959], [6.978, 9.209, 21.98], [8.7, 9.91, 16.523], [3.548, 4.946, 18.077], [1.767, 7.25, 16.031], [1.722, 5.12, 21.547], [6.683, -0.233, 17.79], [6.968, 2.526, 20.471], [-0.038, -0.25, 18.167], [7.067, 8.67, 16.608], [8.721, 5.12, 21.549], [9.287, 7.551, 12.924], [4.811, 5.159, 15.864], [5.226, -0.142, 21.563], [1.727, 1.116, 19.983], [-0.08, 3.467, 16.655], [8.723, 8.897, 20.157], [1.726, -0.142, 21.56], [4.059, 9.601, 14.755], [1.742, 0.81, 17.848], [3.407, 8.798, 16.495], [5.42, 4.057, 13.342], [1.396, 7.804, 13.467], [7.132, 3.415, 16.671], [8.502, 0.387, 14.765], [0.128, 3.162, 14.501], [1.52, 1.802, 14.25], [1.653, 9.795, 16.433], [10.144, 9.355, 14.655], [1.704, 3.002, 11.255]]}, "run_times": ["melt and quench of 2 cells with the learned potential PET-MAD, 64 runs (152 atoms): 2,771 to 5,399 s each on 4 vCPUs (AMD EPYC, Intel Xeon).", "r²SCAN relaxation, 128 runs (152 atoms): 72 to 537 s each on 16 vCPUs (AMD EPYC, Intel Xeon).", "HSE06 single point, 4 runs (152 atoms): 340 to 747 s each on 16 vCPUs (AMD EPYC, Intel Xeon)."]}